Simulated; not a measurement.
{"fragment": "(CH3)2NNH2", "formula": "C2H8N2", "covered_by": "F*, 12 in the cell, or 10.7 a nm²", "face": "Mo(110)", "about": "Part of a network of reactions for the thermal atomic layer deposition of Mo on itself. The slab was cut from the crystal at rev-vdW-DF2's lattice (a = 3.149 Å), and is 6.7 Å thick, with its lowest 50% of atoms held. In rev-vdW-DF2's tests of this slab with Cl, CO and an adatom, a finer k-mesh than the energies' moved an energy of adsorption by up to 0.03 eV (1.5%), a wider cell (where the site was the same) by 0.02 eV (0.8%), and more held layers by 0.02 eV (0.9%), where the percentages are of those energies' mean size. ", "method": "Plane-wave PAW DFT in our DFT code. rev-vdW-DF2 made the structures and vibrations, from starts that learned potentials proposed, and r²SCAN+rVV10, optB88-vdW and RPBE are single points on those structures. optB88-vdW is close kin to rev-vdW-DF2, so their agreement shows little. RPBE has no dispersion, so it binds large fragments too weakly, to the slab and to each other. A star marks what is adsorbed. Energies are electronic, with no zero-point energy unless they say so. PET-MAD ran with D3 dispersion. The slab is Mo64, with its lowest 32 atoms held, in a cell of 1.12 nm² by 25 Å, with a dipole correction. Its k-mesh is 2×2 shifted for structures and 3×3 for energies, which are extrapolated from a Gaussian smearing of 0.2 eV. Each energy had a search for lower electronic states. rev-vdW-DF2's also tested for a magnet, and the other methods have spin only where it found one. In a bond or a structure the slab's atoms are marked (s) and the layer's (l), and z is from the slab's highest atom under the layer alone. Atoms count as bonded within 1.22 times the sum of their covalent radii plus 0.1 Å, and hollows of different stacking aren't told apart. Wavenumbers are with the slab held still, so by the reduced mass the stretch of a bond to one of its atoms is too low, by up to about half where that atom is much the lighter. The layer is held still too, so the stretch of a heavy atom's bond to one of its light atoms can be several times too low. The layer's copies are spectators, and whatever the equation names is added to them. Every structure has that same count, which stay whole on the slab but are arranged anew, and its energy is taken against the layer alone, as its own search arranged it, which needn't be the lowest way. What is added can squeeze the spectators into the rest of a small cell, which can cost more than on a wide face at this coverage. Only a metal atom that is added, bare or in a complex, may bond to spectators, and not if one of its ligands is their like. Any other bond to one counts as another species, and so as another step. Whether such a layer would form, or last at a process's temperature, isn't tested here.", "the_layer_alone_in_rev-vdW-DF2": {"copies_by_their_bonds": {"F to 3 Mo": 8, "F to 2 Mo": 4}}, "known_errors": ["Against 9 binding energies of H, O and small molecules on Ru, Rh and Ir, derived from measurements, the mean absolute error was 0.33 eV (29% of the mean size) in rev-vdW-DF2, 0.49 (43%) in r²SCAN+rVV10, 0.33 (29%) in optB88-vdW and 0.29 (25%) in RPBE. In rev-vdW-DF2, all of them were too strong. RPBE's error is mostly that of NH₃ and two alkanes, which it binds too weakly or not at all. In rev-vdW-DF2, 7 differences between them of over 0.2 eV (0.61 on average) were 25% off, and 100% had the right sign. So rev-vdW-DF2 missed our pass mark (0.2 eV and 25%, with differences under 50% off and 85% right in sign). Trends between faces are barely tested. No measured case had a halogen, a precursor or a large ligand, or was on Mo or a compound.", "That check is of clean faces. Among spectators only two values were checked, water's binding among O on Ru and CO's barrier to burning among O on Rh (with 0.44 of a layer, against the measured 0.5), and the mean absolute error was 0.18 eV (20% of the mean size) in rev-vdW-DF2, 0.33 (37%) in r²SCAN+rVV10, 0.18 (21%) in optB88-vdW and 0.27 (30%) in RPBE. These are too few for a pass.", "A lower arrangement may exist. A fragment that is no step's reactant has seldom had such a start.", "Of 161 random states and tops on covered faces, a search twice as long from another seed found one lower by over 0.1 eV for 29 (18%), by 1.12 eV at most, and only a higher one for 25. It found one for 1 of the 2 that had none.", "In 14 random cases with no spin in the narrower cells, VASP's r²SCAN+rVV10 gave the saddles' heights over their two ends within 0.008 eV of this program's on average (1.0% of their mean size), and 0.04 eV at worst."], "search": "The learned potential PET-MAD relaxed 72 starts, and then 32 changes to the lowest. Another learned potential relaxed the lowest again. DFT relaxed 5 of the proposed structures.", "reaction": "(CH3)2NNH2(g) → (CH3)2NNH2*", "its_energy_eV": {"covered": {"rev-vdW-DF2": -2.03, "r²SCAN+rVV10": -2.11, "optB88-vdW": -2.13, "RPBE": -0.81, "range": "1.32 eV, 75% of their mean size (0.10 eV without RPBE)", "signs": "agree"}, "clean": {"rev-vdW-DF2": -1.78, "r²SCAN+rVV10": -1.97, "optB88-vdW": -1.8, "RPBE": -0.61}}, "rise_from_the_clean_face_eV": {"rev-vdW-DF2": -0.25, "r²SCAN+rVV10": -0.14, "optB88-vdW": -0.33, "RPBE": -0.2, "range": "0.19 eV, 83% of their mean size (0.19 eV without RPBE)", "signs": "agree"}, "in_rev-vdW-DF2": {"bonded": "N to 1 Mo (×2)", "bonded_on_the_clean_face": "N to 1 Mo (×2)", "bonds_to_the_slab_Å": {"N5–Mo(s)": [2.41], "N10–Mo(s)": [2.29]}, "own_bonds_Å": {"C1–N5": 1.49, "N5–C6": 1.48, "N5–N10": 1.47}, "bader_charge_e": 0.26, "bader_charges_e": {"C1": 0.27, "N5": -0.68, "C6": 0.27, "N10": -0.73}, "work_function_eV": {"the_layer_alone": 5.59, "with_it": 4.54}, "wavenumbers_cm-1": "105 142 173 199 213 282 289 350 442 459 540 635 792 928 966 1078 1093 1140 1186 1205 1314 1385 1409 1429 1431 1450 1457 1563 2909 2918 3025 3048 3069 3100 3217 3290", "to_the_nearest_spectators_Å": ["H12–F(l) 1.96", "H3–F(l) 2.18", "H2–F(l) 2.25"], "structure_Å": "C1 0.00 0.00 3.06; H2 -0.90 0.39 2.58; H3 -0.03 -1.09 3.08; H4 0.06 0.39 4.09; N5 1.21 0.42 2.31; C6 2.41 0.00 3.07; H7 2.45 -1.10 3.07; H8 2.34 0.37 4.11; H9 3.32 0.40 2.60; N10 1.17 1.89 2.20; H11 0.57 2.28 2.95; H12 2.13 2.24 2.35; Mo(s) 1.18 0.05 -0.07; Mo(s) 0.22 2.48 0.21; F(l) 3.93 2.65 1.68; F(l) 0.67 -2.57 1.63; F(l) -2.81 0.50 1.39"}, "run_times": ["a search for a fragment's layers with the learned potential PET-MAD (90 atoms): 5,253 s on 16 vCPUs (AMD EPYC).", "anneals by molecular dynamics, and relaxations with a learned potential, and not DFT (76 atoms): 202 s on one shared H100.", "relaxations with a learned potential, and not DFT, 2 runs (76 to 88 atoms): 2 to 3 s each on one shared H100.", "rev-vdW-DF2 relaxation of a slab in our DFT code, 10 runs (76 to 88 atoms): 44 to 608 s each on 16 vCPUs (AMD EPYC, Intel Xeon).", "rev-vdW-DF2 single point on a slab in our DFT code, with a search for lower electronic states, 4 runs (76 to 88 atoms): 30 to 1,089 s each on 16 vCPUs (AMD EPYC, Intel Xeon).", "a search for a fragment's poses with the learned potential PET-MAD (76 atoms): 251 s on 16 vCPUs (AMD EPYC).", "a search for a fragment's poses among spectators with the learned potential PET-MAD (88 atoms): 506 s on 16 vCPUs (Intel Xeon).", "r²SCAN+rVV10 single point on a slab in our DFT code, with a search for lower electronic states, 2 runs (76 to 88 atoms): 131 to 160 s each on 16 vCPUs (AMD EPYC).", "optB88-vdW single point on a slab in our DFT code, with a search for lower electronic states, 2 runs (76 to 88 atoms): 52 to 115 s each on 16 vCPUs (AMD EPYC).", "RPBE single point on a slab in our DFT code, with a search for lower electronic states, 2 runs (76 to 88 atoms): 57 to 64 s each on 16 vCPUs (AMD EPYC).", "rev-vdW-DF2 force constants of an adsorbate by finite differences in our DFT code, 2 runs (88 atoms): 554 to 584 s each on 16 vCPUs (AMD EPYC)."]}